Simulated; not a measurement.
{"formula": "In2O3", "space_group": "Pbcn", "property": "point defect", "of": {"defect": "Yb on In's site"}, "method": {"name": "r²SCAN supercell at one k-point, searched from several starting structures in PBEsol, corrected for its size, and set against HSE06's band edges", "program": "VASP 6.6.1, with our DFT code for the band edges and the permittivity, and pydefect 0.10.1 for the correction", "known_error": "Levels of a 4f shell weren't checked against measurement, but in r²SCAN Eu's lay 1.1 and 2.9 eV nearer the valence band, in two crystals, than an empirical model of spectra puts them; formation energies were 0.5 eV off for Schottky and Frenkel pairs, nearly all in halides, and a like calculation of neutral oxygen vacancies was 0.8 eV off."}, "notes": ["Charges from +3 to −1 were calculated, in a supercell of 80 atoms whose images lie 11.0 Å apart. There, at one mean-value k-point, away from Γ, VASP relaxed 20 defect structures with PBEsol, and then, with r²SCAN, the best at each charge that the defect held. A relaxation stops, often at its first step in the second functional, once it is predicted to gain under 4 meV more in the first or 8 meV in the second, and that gain is counted. One that runs out of steps may have up to 50 meV left. The size correction (after Kumagai and Oba) uses a static permittivity of 12.1 to 15.0 by axis.", "Each charge's spin was chosen at a k-point that splits degenerate levels, and in PBEsol unless another came close there, so a higher one may be the true one. Only the nearest neighbours are listed, so longer bonds may be left out.", "The remaining notes are on the crystal's structure and ground state.", "The gap of an oxide of Zn, Cd, In or tetravalent Sn in r²SCAN is often half the real one."], "caution": "Some of these results are doubtful; see the notes after them.", "values": {"stable_charges": null, "transition_levels": null, "formation_energy_with_fermi_level_at_valence_band_top_eV": null, "formation_energy_with_fermi_level_in_mid_gap_eV": null}, "structure": {"cell": {"a": 7.974, "b": 5.516, "c": 5.611}, "sites": [["In", "8d", 0.1146, 0.2475, 0.0288], ["O", "4c", 0, 0.9573, 0.25], ["O", "8d", 0.1508, 0.3903, 0.3955]], "relaxed_in": "r²SCAN", "starting_structure": "a calculated one from the Materials Project"}, "ground_state": {"method": "r²SCAN", "program": "our DFT code", "energy_above_hull_meV_per_atom": 39, "magnetic_order": "none"}, "notes_on_the_results": {"notes": ["The band edges are HSE06's, by our DFT code, 2.5 eV apart. Aligned by the mean electrostatic potential, HSE06's valence-band top lies 0.74 eV below r²SCAN's, and its conduction-band bottom 0.15 eV above r²SCAN's, whose gap is 1.59 eV with the supercell's settings. Unless it is said below, a deep level stays put while those edges move, so its depth changes by that edge's shift.", "The defect's levels aren't settled, since at a charge of +1 a run didn't finish or didn't settle.", "The study goes on without counting those runs of the defect, so none of the numbers below is settled. As the Fermi level rises through the gap, the defect's charge goes from +2 to +1, then 0. (+2/+1) lies 0.12 eV above the valence-band top and 2.35 eV below the conduction-band bottom. (+1/0) lies 0.80 eV above the valence-band top and 1.67 eV below the conduction-band bottom.", "At a charge of 0, with one unpaired electron and 94% of the atoms' spin on one Yb, it has 6 O at 2.19 to 2.35 Å, where In had 6 O at 2.14 to 2.30 Å. At a charge of +1, with two unpaired electrons and 52% of the atoms' spin on one Yb, it has 6 O at 2.16 to 2.29 Å, where In had 6 O at 2.14 to 2.30 Å. At a charge of +2, with one unpaired electron and 93% of the atoms' spin on one Yb, it has 6 O at 2.13 to 2.26 Å, where In had 6 O at 2.14 to 2.30 Å, and lies 0.3 Å off the site, and one O atom has moved 0.8 Å off its site, and two O have formed a bond of 1.52 Å.", "Formation energy, not settled: 0.30 eV with the Fermi level in mid-gap (−0.63 eV at the valence-band top and 0.30 eV at the conduction-band bottom), under the conditions of growth that favour the defect most, with chemical potentials, counted from the elements at 0 K, of −4.36 eV for Yb and −0.22 eV for In, in equilibrium with solid Yb₂O₃ from the Materials Project. Where the energy is below zero, the defect would form until it had moved the Fermi level.", "At a charge of +1 and −1 at least one starting structure didn't settle, or rearranged the whole cell, and is left out. Where Yb has a partly filled d or f shell, its levels are less sure, since r²SCAN misplaces such a shell. At a charge of +3 a state with four unpaired electrons lay lowest in PBEsol, but had some of its charge in a band. So the one that was kept, with no unpaired electrons, may be an excited state, and that charge more stable than it seems. Spin–orbit coupling is left out, though it is strong in the f shell of Yb. That near the valence-band top, and at so high a charge, (+2/+1) may not lie in the gap at all, given the error of the correction for the cell's size.", "The remaining notes are on the crystal's structure and ground state.", "The crystal lies 39 meV per atom above another structure of this formula, a measured one (COD 2310009) in space group Ia-3."]}, "run_times": {"this_property": ["Our DFT code, r²SCAN single point (20 atoms, 36 k-points): 10 s on 4 vCPUs (AMD EPYC).", "Our DFT code, HSE06 single point with band energies (20 atoms, 32 k-points, bands at 2 k-points): 2.6 min on 16 vCPUs (Intel Xeon).", "Our DFT code, r²SCAN single point with band energies (20 atoms, 90 k-points, bands at 4 k-points): 10 s on 4 vCPUs (AMD EPYC).", "Our DFT code, r²SCAN DFPT Γ-point phonons, permittivity and Born charges with their ground state (20 atoms, 72 k-points, further k-points of its own for the field's response): 2.3 min on 16 vCPUs (AMD EPYC).", "pydefect, finite-size charge corrections, 19 runs: 2 to 3 s each on 4 vCPUs, summing to 41 s.", "Its runs, timed or not, include those on the perfect crystal, and any on an element, but not those behind its hull of competing phases."]}}